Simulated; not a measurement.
{"formula": "Ba2VN3", "space_group": "Cmce", "property": "Bader charges", "method": {"name": "r²SCAN, with Bader's analysis of the density", "program": "our DFT code", "known_error": "In our tests on over 100 crystals, our DFT code's and VASP's mean charges of an element differed by 0.01 e in the median, and by about 0.3 e at most, in perchlorates, where our DFT code's match a calculation with all the electrons."}, "notes": ["A Bader charge is not an oxidation state: in a salt it's usually smaller, and in an alloy it also counts how the atoms share the space.", "Our own script averages the atoms' charges, and gives any maximum of the density on a bond between two like atoms of a non-metal or metalloid to those atoms.", "The remaining notes are on the crystal's structure and ground state.", "The gap in r²SCAN is typically 20 to 30% too narrow, by our tests."], "structure": {"cell": {"a": 5.885, "b": 11.576, "c": 12.998}, "sites": [["Ba", "8f", 0, 0.0558, 0.1456], ["Ba", "8f", 0, 0.1411, 0.5775], ["V", "8f", 0, 0.245, 0.3321], ["N", "8e", 0.25, 0.277, 0.25], ["N", "8f", 0, 0.0961, 0.3658], ["N", "8f", 0, 0.1665, 0.9426]], "relaxed_in": "r²SCAN", "starting_structure": "a calculated one from the Materials Project"}, "values": {"mean_charges_e": {"Ba": 1.42, "V": 1.88, "N": -1.57}, "mean_basin_volumes_Å3": {"Ba": 25.1, "V": 8.0, "N": 17.5}}, "ground_state": {"method": "r²SCAN", "program": "our DFT code", "energy_above_hull_meV_per_atom": 0, "magnetic_order": "none"}, "run_times": {"this_property": ["Our DFT code, r²SCAN single point with Bader charges (24 atoms, 120 k-points): 17 s on 16 vCPUs (AMD EPYC)."]}}